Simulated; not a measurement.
{"formula": "Sr2Ir4ZnGe3", "space_group": "P-4m2", "property": "electric field gradients and quadrupole couplings", "method": {"name": "r²SCAN", "program": "dft", "known_error": "These runs use's own PAW data, which differ from the ground state's."}, "notes": ["The gradients are for atoms at rest. Vzz is the tensor's principal value of largest size. A coupling is the size of eQVzz/h, for the isotope's tabulated quadrupole moment Q (Stone, IAEA, INDC(NDS)-0833, 2021). A site's number counts its element's sites in the structure's order.", "Spin–orbit coupling is left out, which can move the gradients at and beside Ir. In our tests it moved some heavy elements' by next to nothing, and Bi's in Bi₂Se₃ by over half."], "caution": "Some of these results are doubtful; see the notes after them.", "structure": {"cell": {"a": 4.254, "c": 10.307}, "sites": [["Sr", "2g", 0, 0.5, 0.2518], ["Ir", "1a", 0, 0, 0], ["Ir", "1b", 0.5, 0.5, 0], ["Ir", "2g", 0, 0.5, 0.6308], ["Zn", "1c", 0.5, 0.5, 0.5], ["Ge", "1d", 0, 0, 0.5], ["Ge", "2g", 0, 0.5, 0.874]], "relaxed_in": "r²SCAN", "starting_structure": "a calculated one from the Alexandria database"}, "values": {"sites": {"Sr": {"Vzz_1e21_V_per_m2": 1.23, "asymmetry": 0.68, "isotope": "87Sr", "quadrupole_coupling_size_MHz": 9.07, "highest_NQR_line_MHz": 1.45}, "Ir1": {"Vzz_1e21_V_per_m2": 14.6, "asymmetry": 0.0, "Vzz_axis": "along c", "isotope": "191Ir", "quadrupole_coupling_size_MHz": 288, "highest_NQR_line_MHz": 144}, "Ir2": {"Vzz_1e21_V_per_m2": 14.8, "asymmetry": 0.0, "Vzz_axis": "along c", "isotope": "191Ir", "quadrupole_coupling_size_MHz": 292, "highest_NQR_line_MHz": 146}, "Ir3": {"Vzz_1e21_V_per_m2": -15.6, "asymmetry": 0.54, "Vzz_axis": "along c (towards a neighbouring Ge)", "isotope": "191Ir", "quadrupole_coupling_size_MHz": 308, "highest_NQR_line_MHz": 161}, "Zn": {"Vzz_1e21_V_per_m2": 0.9, "asymmetry": 0.0, "isotope": "67Zn", "quadrupole_coupling_size_MHz": 2.65, "highest_NQR_line_MHz": 0.795}, "Ge1": {"Vzz_1e21_V_per_m2": -3.74, "asymmetry": 0.0, "isotope": "73Ge", "quadrupole_coupling_size_MHz": 17.7, "highest_NQR_line_MHz": 2.95}, "Ge2": {"Vzz_1e21_V_per_m2": -4.56, "asymmetry": 0.06, "isotope": "73Ge", "quadrupole_coupling_size_MHz": 21.6, "highest_NQR_line_MHz": 3.6}}}, "ground_state": {"method": "r²SCAN", "program": "dft", "energy_above_hull_meV_per_atom": 7, "magnetic_order": "none"}, "notes_on_the_results": {"notes": ["By Löwdin's projections in the DFT code, Ir1's d orbitals hold 8.10 electrons, and dxy + dx²−y² − (dxz + dyz)/2 − dz² is −0.24, with z along the axis of Vzz; Ir2's d orbitals hold 8.11 electrons, and dxy + dx²−y² − (dxz + dyz)/2 − dz² is −0.26, with z along the axis of Vzz; Ir3's d orbitals hold 8.32 electrons, and dxy + dx²−y² − (dxz + dyz)/2 − dz² is +0.11, with z along the axis of Vzz. These counts move charge from anions to cations, so they compare only between sites with like neighbours, and to about 0.03 electron. A positive imbalance makes Vzz more positive, but uneven p orbitals, which aren't counted, often outweigh it.", "The gradient at Ir1, Ir2 and Ir3 is less sure than the known error says.", "At Sr, Zn, Ge1 and Ge2, a coarser mesh of k-points may change the gradient by up to a quarter, or by 0.04 × 10²¹ V/m² where it is small."]}, "run_times": {"this_property": ["r²SCAN single point with electric field gradients (10 atoms, 2,250 k-points): 3.5 min on 4 vCPUs (Intel Xeon).", "r²SCAN single point with electric field gradients on a coarser k-mesh as a check (10 atoms, 968 k-points): 47 s on 4 vCPUs (Intel Xeon).", "r²SCAN single point (10 atoms, 486 k-points): 50 s on 4 vCPUs (AMD EPYC).", "Together these used 20 vCPU-minutes."]}}